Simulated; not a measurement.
{"formula": "Sr2LaZn9", "space_group": "R-3m", "property": "plasma frequency and Fermi velocity", "method": {"name": "r²SCAN", "program": "The DFT code and BoltzTraP2 26.3.1", "known_error": "In our tests on 28 metals, its plasma frequencies missed the measured ones by 13% in the median and were mostly too high, most of all in the magnets Fe and FeSn, at 1.7 and 2.6 times the measured."}, "notes": ["BoltzTraP2 interpolated the bands from 663 irreducible k-points. The sums over the Fermi surface are at 300 K, without spin–orbit coupling. The plasma frequency is Drude's, unscreened. All electrons are taken to have one mean free path λ, which isn't calculated. Correlations that make electrons heavier are left out."], "structure": {"cell": {"a": 5.603, "c": 26.417}, "sites": [["Sr", "6c", 0, 0, 0.1431], ["La", "3a", 0, 0, 0], ["Zn", "3b", 0, 0, 0.5], ["Zn", "6c", 0, 0, 0.3349], ["Zn", "18h", 0.1652, 0.8348, 0.2544]], "relaxed_in": "r²SCAN", "starting_structure": "a calculated one from the Alexandria database"}, "values": {"plasma_frequency_eV": 4.12, "rms_fermi_velocity_1e5_m_per_s": 5.31, "resistivity_times_mean_free_path_1e-16_ohm_m2": 16.3, "lowest_plasma_frequency_eV": 3.69, "highest_plasma_frequency_eV": 4.32, "resistivity_times_mean_free_path_along_best_axis_1e-16_ohm_m2": 15.2, "resistivity_times_mean_free_path_along_worst_axis_1e-16_ohm_m2": 19.0}, "ground_state": {"method": "r²SCAN", "program": "dft", "energy_above_hull_meV_per_atom": 62, "magnetic_order": "none"}, "notes_on_the_results": {"notes": ["The plasma frequency is 4.32 eV in the ab plane and 3.69 along c, with a root mean square of 4.12. On their own k-mesh, these sums have 0.46 states per eV and atom at the Fermi level.", "The resistivity times λ is 15.2 × 10⁻¹⁶ Ω m² in the ab plane and 19.0 along c, with a harmonic mean of 16.3."]}, "run_times": {"this_property": ["r²SCAN single point with band energies (12 atoms, 196 k-points, bands at 42 k-points): 23 s on 4 vCPUs (AMD EPYC).", "r²SCAN single point with band energies, 6 runs (12 atoms, 196 k-points): from 11 s (bands at 98 k-points) to 34 s (bands at 320 k-points) on 16 vCPUs (AMD EPYC), summing to 2.6 min.", "BoltzTraP2, band interpolation and Boltzmann transport, 4 runs (12 atoms, 8 bands): from 5 s (42 irreducible k-points) to 8 s (663 irreducible k-points) on 4 vCPUs, summing to 24 s.", "Together these used 45 vCPU-minutes."]}}